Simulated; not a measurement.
{"formula": "V3Rh3Pt2", "space_group": "Pmmm", "property": "relaxed structure and formation energy", "method": {"name": "r²SCAN", "program": "dft", "known_error": "On magnetic metals in our tests, it missed measured formation enthalpies by 0.08 eV per atom and volumes by 2% on average. Its competing phases and elements may have used any of our builds. Put on one zero, their energies agreed within 0.13 meV per atom in nine of ten, but about one magnetic run in fifty ended in another state."}, "notes": ["A learned potential took the relaxation's first steps, and DFT finished it. No distortion of lower symmetry was looked for, except any that an order of spins or orbitals brings, so the crystal may be unstable against one.", "The values with spin–orbit coupling rest on a further run, with no atom moved and the spins started along c. All the others leave it out.", "The hull is built from a list of measured and predicted phases of these elements, in the same method. Most of those were relaxed by a learned potential and then loosely by DFT, which in a few left the potential's cell as it was.", "In our tests the cohesive energies of 22 transition metals missed by 0.4 eV per atom on average, and a compound carries its elements' errors in proportion.", "The states at the Fermi level are averaged over about 0.1 eV.", "A label such as V1 counts that element's sites, in the structure's order.", "The formation energy is relative to bcc V, fcc Rh and fcc Pt.", "Our list of phases has no other structure of this formula, so none was compared.", "r²SCAN can give a metal moments that are too large, or that the real one lacks, and can choose the wrong order."], "caution": "Some of these results are doubtful; see the notes after them.", "structure": {"cell": {"a": 3.8, "b": 3.828, "c": 7.647}, "sites": [["V", "1a", 0, 0, 0], ["V", "2r", 0, 0.5, 0.2574], ["Rh", "1c", 0, 0, 0.5], ["Rh", "1f", 0.5, 0.5, 0], ["Rh", "1h", 0.5, 0.5, 0.5], ["Pt", "2s", 0.5, 0, 0.2482]], "relaxed_in": "r²SCAN", "before_relaxation": {"source": "a calculated one from the Alexandria database", "space_group": "Pmmm", "cell": {"a": 3.829, "b": 3.853, "c": 7.641}, "sites": [["V", "1a", 0, 0, 0], ["V", "2r", 0, 0.5, 0.2516], ["Rh", "1c", 0, 0, 0.5], ["Rh", "1f", 0.5, 0.5, 0], ["Rh", "1h", 0.5, 0.5, 0.5], ["Pt", "2s", 0.5, 0, 0.2474]]}}, "values": {"formation_energy_eV_per_atom": -0.514, "energy_above_hull_meV_per_atom": 37, "cohesive_energy_eV_per_atom": 5.73, "band_gap_eV": 0.0, "states_at_fermi_level_per_eV_per_atom": 0.79, "unenhanced_sommerfeld_coefficient_mJ_per_K2_per_mol_of_atoms": 1.86, "density_g_per_cm3": 12.71, "volume_Å3_per_atom": 13.91, "magnetic_order": "antiferromagnetic", "kind_of_order_is_decided_in_this_method": true, "net_moment_μB_per_formula_unit": 0.0, "formation_energy_with_spin_orbit_eV_per_atom": -0.513, "band_gap_with_spin_orbit_eV": 0.0, "states_at_fermi_level_with_spin_orbit_per_eV_per_atom": 0.78, "dimensions_of_bonding": 3, "is_polar": false, "nearest_neighbours_Å": {"V–Rh": 2.66, "V–Pt": 2.69, "Rh–Pt": 2.7}, "neighbours": {"V1": "4 Pt at 2.69 Å, 4 Rh at 2.70 Å and 4 V at 2.75 Å [cuboctahedron]", "V2": "6 Rh (2 at 2.66, 2 at 2.67 and 2 at 2.74 Å), 4 Pt at 2.70 Å and 2 V at 2.75 Å [cuboctahedron]", "Rh1": "4 V at 2.67 Å, 4 Rh at 2.70 Å and 4 Pt at 2.70 Å [cuboctahedron]", "Rh2": "4 Pt at 2.70 Å and 8 V (4 at 2.70 and 4 at 2.74 Å) [cuboctahedron]", "Rh3": "4 V at 2.66 Å, 4 Rh at 2.70 Å and 4 Pt at 2.72 Å [cuboctahedron]", "Pt": "6 V (2 at 2.69 and 4 at 2.70 Å) and 6 Rh (4 at 2.70 and 2 at 2.72 Å) [cuboctahedron]"}, "shortest_distances_of_other_pairs_Å": {"Pt–Pt": 3.8}, "lowest_mixture_of_other_formulas": [{"formula": "VPt", "space_group": "Pmma", "share_of_atoms": 0.5, "formation_energy_eV_per_atom": -0.678, "structure_is_from": "the Materials Project"}, {"formula": "VRh3", "space_group": "P6_3/mmc", "share_of_atoms": 0.5, "formation_energy_eV_per_atom": -0.424, "structure_is_from": "the Materials Project"}], "energy_above_that_mixture_meV_per_atom": 37}, "notes_on_the_results": {"notes": ["The VRh₃ in the mixture lies 9 meV per atom below a measured form, which is in space group Pm-3m (COD 1523066).", "In its magnetic order, a distortion strains the crystal by up to 0.2% and shifts atoms by up to 0.01 Å, which is averaged out in the structure that is given."]}, "run_times": {"relaxation_and_ground_state": ["The learned potential PET-OMat, first guess at the structure, which DFT may not use (8 atoms): 10 s on 4 vCPUs (AMD EPYC).", "r²SCAN single point (8 atoms, 72 k-points, spin-polarised): 3.2 min on 4 vCPUs (AMD EPYC).", "r²SCAN single point, 4 runs (16 atoms, 160 k-points, spin-polarised, light settings): 28 s to 6.5 min each on 16 vCPUs (AMD EPYC), summing to 12 min.", "r²SCAN relaxation, 3 runs (spin-polarised): from 18 s (8 atoms, 800 k-points, 4 steps) to 50 s (16 atoms, 192 k-points, 6 steps) on 16 vCPUs (AMD EPYC), summing to 88 s.", "r²SCAN single point, 7 runs (8 atoms, light settings): from 13 s (294 k-points) to 39 s (294 k-points, spin-polarised) on 4 vCPUs (AMD EPYC), summing to 3.1 min.", "r²SCAN single point, 13 runs (spin-polarised): from 12 s (16 atoms, 160 k-points, light settings) to 36 s (16 atoms, 400 k-points) on 16 vCPUs, summing to 4.2 min.", "r²SCAN single point with band energies (16 atoms, 400 k-points, bands at 242 k-points, spin-polarised): 75 s on 16 vCPUs (AMD EPYC).", "r²SCAN single point with density of states (16 atoms, 96 k-points, 768-point k-mesh for the density of states, spin-polarised): 38 s on 16 vCPUs (AMD EPYC).", "r²SCAN+SOC single point with density of states (16 atoms, 96 k-points, 768-point k-mesh for the density of states): 2.2 min on 16 vCPUs (AMD EPYC).", "Together these used 6.3 vCPU-hours."]}}